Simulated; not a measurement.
{"formula": "Sc4Pd2AuGa", "space_group": "R-3m", "property": "orbital make-up of the electronic states", "method": {"name": "r²SCAN, with Löwdin's projections of the states", "program": "our DFT code", "known_error": "In our tests on 61 crystals, our DFT code and VASP agreed within 0.05 eV on a centre and 1 point on a share nine times in ten, but another choice of orbitals often changes a share by 10 to 60% of itself, and typically moves a centre by 0.1 eV, or by 0.3 for an early metal's d and 0.7 for a metal's p."}, "notes": ["Our DFT code projects the states on free atoms' orbitals, made orthogonal by Löwdin's method, and our own script averages over energy, so counts and shares are approximate.", "A shell's centre is the mean energy of the middle 80% of its filled states, over all its element's atoms, and its marks are the means around their 10% and 90% points. Its count includes its share of the bonds, so a formally empty shell has one too.", "Energies are from the Fermi level, and states are counted down to −12 eV, or −17 for Sc 3d, Ga 4s and Ga 4p. A shell may have gaps between its marks, so its centre is a mean and needn't be a level. Weight in a distant band can pull a mark far out, and the centre too.", "Densities of states are of both spins, and are converged to about 5%, except beside narrow peaks and in dips. Those at the Fermi level are averaged over about 0.1 eV, so beside a steep edge they take in its tail.", "The rest of the states lies in shells that aren't named, such as most elements' outer s, or in no orbital, as between the atoms. Most metals' empty p shells aren't projected on, so their neighbours' counts and shares take in part of that weight.", "The d shell of Sc is wide enough to take in part of the neighbours' states, so its weight in the filled states and at the Fermi level can be too high.", "These states are calculated without spin–orbit coupling, which would split Au 5d."], "structure": {"cell": {"a": 4.703, "c": 23.224}, "sites": [["Sc", "6c", 0, 0, 0.1239], ["Sc", "6c", 0, 0, 0.3751], ["Pd", "6c", 0, 0, 0.2437], ["Au", "3a", 0, 0, 0], ["Ga", "3b", 0, 0, 0.5]], "relaxed_in": "r²SCAN", "starting_structure": "a calculated one from the Alexandria database"}, "values": {"filled_shells": {"Sc 3d": {"electrons_per_atom": 1.8, "centre_eV": -2.26, "lower_mark_eV": -5.3, "upper_mark_eV": -0.3}, "Pd 4d": {"electrons_per_atom": 9.3, "centre_eV": -3.52, "lower_mark_eV": -4.3, "upper_mark_eV": -2.5}, "Au 5d": {"electrons_per_atom": 9.6, "centre_eV": -5.54, "lower_mark_eV": -5.7, "upper_mark_eV": -4.5}, "Ga 4s": {"electrons_per_atom": 1.3, "centre_eV": -6.55, "lower_mark_eV": -7.8, "upper_mark_eV": -2.2}, "Ga 4p": {"electrons_per_atom": 2.8, "centre_eV": -2.37, "lower_mark_eV": -4.5, "upper_mark_eV": -0.6}}, "states_at_the_fermi_level_per_eV_per_atom": 0.62, "mean_states_per_eV_per_atom_in_ranges_from_the_fermi_level": {"−1.5 to 0 eV": 0.55, "−0.3 to 0 eV": 0.5, "0 to 0.3 eV": 0.72, "0 to 1.5 eV": 1.06}, "shares_at_the_fermi_level_percent": {"Sc 3d": 60, "Pd 4d": 8, "Ga 4p": 7, "Au 5d": 2, "Ga 4s": 1, "the rest": 22}, "states_at_the_fermi_level_per_eV_per_atom_of_its_element": {"Sc 3d": 0.75, "Pd 4d": 0.21, "Au 5d": 0.075, "Ga 4s": 0.034, "Ga 4p": 0.33}}, "ground_state": {"method": "r²SCAN", "program": "our DFT code", "energy_above_hull_meV_per_atom": 5, "magnetic_order": "none"}, "notes_on_the_results": {"notes": ["Within 1.5 eV of the Fermi level the density of states, per eV and atom and averaged over about 0.1 eV, is highest (1.67) at +1.30 eV. Within 1.5 eV of the Fermi level it is lowest (0.45) at the lower end of that range."]}, "run_times": {"this_property": ["Our DFT code, r²SCAN single point with density of states (8 atoms, 9×9×9 k-mesh, 16×16×16 k-mesh for the density of states): 26 s on 16 vCPUs (AMD EPYC)."]}}